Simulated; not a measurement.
{"formula": "Ag2HgGeS4", "space_group": "I-42m", "property": "point defect", "of": {"defect": "S vacancy"}, "method": {"name": "HSE06 supercell at one k-point, with the atoms held where r²SCAN left them after a search in PBEsol, and corrected for its size", "program": "VASP 6.6.1, with our DFT code for the band gap and the permittivities, and pydefect 0.10.1 for the correction", "known_error": "Seven anion vacancies' levels were 0.5 eV from measured ones on average."}, "notes": ["The remaining notes are on the crystal's structure and ground state.", "r²SCAN puts Cu's and Ag's filled d levels too high, so such a compound's gap is typically 0.6 to 1.1 eV too narrow, and can close."], "caution": "Some of these results are doubtful; see the notes after them.", "structure": {"cell": {"a": 5.627, "c": 11.701}, "sites": [["Ag", "4d", 0, 0.5, 0.25], ["Hg", "2a", 0, 0, 0], ["Ge", "2b", 0, 0, 0.5], ["S", "8i", 0.2232, 0.2232, 0.3837]], "relaxed_in": "r²SCAN", "starting_structure": "a calculated one from the Alexandria database"}, "values": {"host_band_gap_eV": 1.23, "stable_charges": null, "transition_levels": [{"charges": "+2/0", "above_valence_band_eV": 0.65, "below_conduction_band_eV": 0.57}]}, "ground_state": {"method": "r²SCAN", "program": "our DFT code", "energy_above_hull_meV_per_atom": 11, "magnetic_order": "none"}, "notes_on_the_results": {"notes": ["Charges from +2 to 0 were calculated, in a supercell of 48 atoms whose images lie 10.6 Å apart. There, at one mean-value k-point, away from Γ, VASP relaxed seven defect structures with PBEsol, and then, with r²SCAN, the best at each charge that the defect held. A relaxation stops, often at its first step in the second functional, once it is predicted to gain under 4 meV more in the first or 8 meV in the second, and that gain is counted. One that runs out of steps may have up to 50 meV left. The size correction (after Kumagai and Oba) uses a static permittivity of 10.2 to 15.4 by axis, from our DFT code's perturbation theory with r²SCAN. That functional gives this crystal a direct gap of only 0.55 eV, so the permittivity is a rough one, from a coarse k-mesh that avoids the points of high symmetry.", "VASP then ran HSE06 on three of the defect's structures and on the perfect cell, with the atoms held. Those are the states that were stable in r²SCAN or might become so, and the hybrid hasn't tested any other charge. The valence-band top is the perfect cell's highest level, moved by r²SCAN's step from its k-point to the true top, and the gap of 1.2 eV is HSE06's by our DFT code. These values leave out spin–orbit coupling, which narrows the ground state's gap by 0.03 eV.", "The study in r²SCAN has these doubts. A separate search, for the crystal's doping limits, found this defect lower, with a formation energy at the valence-band top of 2.34 eV at a charge of −1 and 3.47 eV at −2. So which charges are stable isn't settled, nor is any level or energy that this undercuts. The hybrid ran only on its structures, so a level beside a charge of −1 and −2 isn't settled here either.", "As the Fermi level rises through the gap, the defect's charge seems to go from +2 to 0. (+2/0) lies 0.65 eV above the valence-band top and 0.57 eV below the conduction-band bottom. It takes more than one electron at once (negative U), and there the charge +1 lies 0.44 eV higher. No negative state was found to be stable in the gap.", "Counting from the valence-band top, the study from r²SCAN's energies, in the same gap, has (+2/0) at 0.59 eV.", "At a charge of +2, its nearest Ge (at first 2.24 Å away) moves about 0.75 Å outwards, its 2 nearest Ag (at first 2.54 Å away) move about 0.7 Å outwards, and its nearest Hg (at first 2.59 Å away) moves about 0.65 Å outwards. At a charge of 0, its nearest Ge (at first 2.24 Å away) moves about 0.45 Å inwards, its 2 nearest Ag (at first 2.54 Å away) move about 0.65 Å outwards, and its nearest Hg (at first 2.59 Å away) moves about 0.65 Å outwards.", "No run was made at a negative charge, since the search stops where PBEsol shows no level of the defect's own for more electrons, so such a state isn't ruled out.", "The remaining notes are on the crystal's structure and ground state.", "The crystal lies 11 meV per atom above another structure of this formula, one from the Materials Project in space group Pc."]}, "run_times": {"this_property": ["Our DFT code, HSE06 single point with band energies (8 atoms, 75 k-points, bands at 3 k-points): 53 s on 16 vCPUs (AMD EPYC).", "Our DFT code, r²SCAN single point with band energies (8 atoms, 5×5×5 k-mesh, bands at 4 k-points): 11 s on 4 vCPUs (AMD EPYC).", "Our DFT code, r²SCAN DFPT permittivity and Born charges with their ground state (8 atoms, 75 k-points): 4.5 min on 4 vCPUs (AMD EPYC).", "Our DFT code, r²SCAN DFPT Γ-point phonons with their ground state (8 atoms, 75 k-points): 8.2 min on 16 vCPUs (AMD EPYC).", "pydefect, finite-size charge corrections, 9 runs: 2 to 3 s each on 4 vCPUs, summing to 23 s.", "Its runs, timed or not, include those on the perfect crystal, and the semilocal search for the defect's structures."]}}